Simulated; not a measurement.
{"formula": "Y5Ru3", "space_group": "I4/mcm", "property": "orbital make-up of the electronic states", "method": {"name": "r²SCAN, with Löwdin's projections of the states", "program": "our DFT code", "known_error": "In our tests on 61 crystals, our DFT code and VASP agreed within 0.05 eV on a centre and 1 point on a share nine times in ten, but another choice of orbitals often changes a share by 10 to 60% of itself, and typically moves a centre by 0.1 eV, or by 0.3 for an early metal's d and 0.7 for a metal's p."}, "notes": ["Our DFT code projects the states on free atoms' orbitals, made orthogonal by Löwdin's method, and our own script averages over energy, so counts and shares are approximate.", "A shell's centre is the mean energy of the middle 80% of its filled states, over all its element's atoms, and its marks are the means around their 10% and 90% points. Its count includes its share of the bonds, so a formally empty shell has one too.", "Energies are from the Fermi level, and states are counted down to −12 eV, or −17 for Y 4d. A shell may have gaps between its marks, so its centre is a mean and needn't be a level. Weight in a distant band can pull a mark far out, and the centre too.", "Densities of states are of both spins, and are converged to about 5%, except beside narrow peaks and in dips. Those at the Fermi level are averaged over about 0.1 eV, so beside a steep edge they take in its tail.", "The rest of the states lies in shells that aren't named, such as most elements' outer s, or in no orbital, as between the atoms. Most metals' empty p shells aren't projected on, so their neighbours' counts and shares take in part of that weight.", "The d shell of Y is wide enough to take in part of the neighbours' states, so its weight in the filled states and at the Fermi level can be too high."], "caution": "The crystal's structure or ground state is in some doubt; see the notes after the results.", "values": {"filled_shells": {"Y 4d": {"electrons_per_atom": 1.9, "centre_eV": -1.72, "lower_mark_eV": -3.0, "upper_mark_eV": -0.3}, "Ru 4d": {"electrons_per_atom": 7.6, "centre_eV": -1.75, "lower_mark_eV": -3.1, "upper_mark_eV": -0.6}}, "states_at_the_fermi_level_per_eV_per_atom": 0.8, "mean_states_per_eV_per_atom_in_ranges_from_the_fermi_level": {"−1.5 to 0 eV": 1.29, "−0.3 to 0 eV": 0.86, "0 to 0.3 eV": 0.53, "0 to 1.5 eV": 0.9}, "shares_at_the_fermi_level_percent": {"Y 4d": 48, "Ru 4d": 34, "the rest": 18}, "states_at_the_fermi_level_per_eV_per_atom_of_its_element": {"Y 4d": 0.62, "Ru 4d": 0.72}}, "structure": {"cell": {"a": 7.231, "c": 14.422}, "sites": [["Y", "4c", 0, 0, 0], ["Y", "16l", 0.1785, 0.6785, 0.1443], ["Ru", "4a", 0, 0, 0.25], ["Ru", "8h", 0.3809, 0.8809, 0]], "relaxed_in": "r²SCAN", "starting_structure": "a calculated one from the Open Quantum Materials Database"}, "ground_state": {"method": "r²SCAN", "program": "our DFT code", "energy_above_hull_meV_per_atom": 50, "magnetic_order": "none"}, "notes_on_the_results": {"notes": ["Within 1.5 eV of the Fermi level the density of states, per eV and atom and averaged over about 0.1 eV, is highest (2.09) at −1.25 eV. It stays above half of that from −2.78 to −0.73 eV, which reaches beyond those 1.5 eV. Within 1.5 eV of the Fermi level it is lowest (0.47) at +0.20 eV.", "The remaining notes are on the crystal's structure and ground state.", "Another structure of this formula, one built by analogy with a form of Sc₅Ru₃, in space group P6_3/mcm, lies 14 meV per atom below the crystal."]}, "run_times": {"this_property": ["Our DFT code, r²SCAN single point with density of states (16 atoms, 6×6×6 k-mesh, 10×10×10 k-mesh for the density of states): 50 s on 16 vCPUs (Intel Xeon)."]}}